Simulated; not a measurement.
{"reaction": "[Fe(H₂O)₆]³⁺ + H₂P₂O₇²⁻ ⇌ [Fe(H₂P₂O₇)(H₂O)₄]⁺ + 2 H₂O", "what": "Binding of H₂P₂O₇²⁻, to give Fe(III) with 1 × pyrophosphate, at a net charge of +1", "ligand": {"name": "pyrophosphate", "as_a_neutral_molecule": "H₄P₂O₇", "SMILES_without_its_movable_protons,_and_with_its_donors_numbered": "[O-:1]P([O-:2])(=[O:3])OP([O-:4])([O-:5])=[O:6]"}, "about": "An equilibrium in water at 25 °C and infinite dilution, of the sort that decides what wet etches, cleans and polishes dissolve and keep in solution. A complex here has one central atom, and is given in its lowest form found, with whatever number of bound waters that has. Ions and ligands are crossed to fill series, so many of these species would really precipitate, polymerise or react further, or form too slowly to be seen, and none of that is considered.", "series": ["Binding of H₂P₂O₇²⁻, to give M(III) with 1 × pyrophosphate, at a net charge of +1", "Binding of L, with a charge of −2, to give Fe(III) with 1 × L, at a net charge of +1", "Binding of H₂P₂O₇²⁻, to give Fe(III) with n × pyrophosphate, at a net charge of +3 − 2n"], "method": {"solvent": "There are two models of the water, both inside a continuum. The fuller one gives each solute 12 explicit outer waters, beyond any that are bound to its centre. The other has no outer waters. The continuum has no hydrogen bonds, and hydrates small or highly charged ions too weakly, so without outer waters a reaction that neutralises charge is often too favourable by many powers of ten.", "structures": "The learned potential OrbMol-v2, with a cheap continuum and corrections from DFT, searched the number of bound waters, the donors, the protons' places, the shape and the conformation. The lowest forms were then relaxed in B3LYP-D4 by PySCF, in C-PCM water with SMD's radii, with def2-SVP on H to F, def2-TZVP on heavier atoms (less the main groups' f functions), and diffuse functions on N, chalcogens and halogens. They were ranked by their free energy in ωB97M-V, the main method, less 8 kJ/mol for each bound water, which is our estimate of its gain from outer waters. The lowest was given outer waters, as were any close second and any likely form with one or two more bound waters, which may last only among outer ones. The lowest of those was then taken, by that method and the potential's vibrations, or by DFT's own where those were in doubt. It's used in every method. The model with no outer waters uses the form from which that cluster was begun, which needn't be its own lowest. Except under its clusters, a species is described below as it is with no outer waters.", "outer_waters": "The learned potential searched about 250 arrangements of the outer waters on that form, and B3LYP-D4 relaxed the whole of the likeliest cluster in which the solute keeps its protons and ligands. Its vibrations are from one-sided differences of DFT's forces, less the potential's estimate of their anharmonic error. A solute X has the chemical potential of X(H₂O)₁₂, less that of (H₂O)₁₂ at a twelfth of the liquid's concentration. One minimum so stands for the liquid's many arrangements. Bound waters may come off as it relaxes, which leaves more than 12 outer ones, and those further ones are subtracted at water's own chemical potential. The solute's conformation isn't searched again among the waters, so it may keep an inner hydrogen bond that they would really open. A free ligand, or an ion with only water's ligands, usually has the mean of two or three independent searches. Any CCSD(T) value with outer waters is ωB97M-V's, plus what CCSD(T) changes in the reaction without them, in which each proton is for this counted as H₃O⁺ less H₂O. There is none if a species has another form among the waters.", "free_energies": "All methods share the terms for nuclear motion: a rigid rotor with B3LYP-D4's unscaled harmonic vibrations, from differences of its forces, with Grimme's free-rotor entropy for modes under about 100 cm⁻¹. Small imaginary wavenumbers, which waters' nearly free turns often give, count as real. The terms include the spin's multiplicity and the symmetry number, which for a complex and its clusters is that of its donors on the nearest ideal polyhedron, halved if it's chiral and its ligand isn't. A linear complex has the whole molecule's, if that is larger. Other forms, conformers and orbital degeneracy aren't counted. Solutes are at 1 mol/L, and water is the pure liquid.", "stand_ins": "So it searched again, with a closed-shell element standing in for the centre, for the forms of [Fe(H₂P₂O₇)(H₂O)₄]⁺. DFT relaxed both results with the real element, and the second was taken if it was clearly lower or a new form.", "open_forms": "Where one of the free ligand's lowest forms was closed by a hydrogen bond from an acidic OH, its open conformers were searched too, and the lowest was also given outer waters, unless it lay far higher.", "energies": "Final energies are single points by PySCF, in the def2-TZVPD basis with density fitting, in SMD's continuum of water at 25 °C, with SMD18's radii for Br and I and at least 2 Å for each metal. Elements past Kr have def2's scalar-relativistic core potentials, and there is no other relativity, no spin–orbit coupling and no counterpoise correction. The second continuum is C-PCM, with 1.2 times the van der Waals radii (1.32 Å for H, and at least 2.4 Å for metals) and no surface tensions. The values in a vacuum are on the same structures. There most ions with two or more negative charges don't bind their last electrons, which only the basis holds in. Open shells are unrestricted. Several fillings of the centre's open shell were tried where its levels lie close. ", "water": "With outer waters, a water molecule's chemical potential is the step from (H₂O)₁₂ to (H₂O)₁₃, by the means of about 16 searches of each. Without them, it's that of one molecule in the continuum, at 55.34 mol/L.", "properties": "Charges, spins and Wiberg's bond orders are of ωB97M-V's orbitals in SMD, in intrinsic atomic orbitals that are built on the free atoms' Hartree–Fock orbitals. The frontier levels are that calculation's too, where the lowest empty one is often a diffuse state, and the dipole is about the centre of mass.", "tests": "Of 464 species that were searched again with twice the starts, 13 came out over 14 kJ/mol lower with outer waters, which is 2.5 powers of ten in a constant, and 13 as much higher. The largest fall was 25 kJ/mol. Of 925 searches of outer waters on ions that had several, 1 ended over 25 kJ/mol above their middle one, or the lower of two. Such a stray is left out, but wouldn't be noticed in a complex with a ligand, which nearly always has only one. In 189 reactions with no outer waters, ωB97M-V/def2-QZVPPD was 2.9 kJ/mol from the main method on average (4.2% of their free energies' mean size). In 189 reactions with no outer waters, ωB97M-V by Psi4 was 0.9 kJ/mol from the main method on average (1.3% of their free energies' mean size).", "runs": "The runs below include those on rival forms, whose warnings needn't apply to the forms that are used."}, "results": [{"model": "with 12 outer waters", "equation": "[Fe(H₂O)₆]³⁺ + H₂P₂O₇²⁻ ⇌ [Fe(H₂P₂O₇)(H₂O)₄]⁺ + 2 H₂O", "known_error": "Against 553 binding constants that were measured, or follow from measured constants, ωB97M-V's values with 12 outer waters were 2.5 powers of ten off on average (50% of their mean size), with a mean error of +1.8. The other methods' average misses were: PBE0-D3(BJ) 3.3, r²SCAN-D4 2.9, CCSD(T) 2.5 (on 131). Between like-charged cases that differ only in the ion or the ligand, the 2741 changes were off by 67% of their measured mean size, and 92% of the 1754 of a power of ten or more had the right sign. Within one oxidation state, the 2708 changes were off by 67% of their measured mean size, and 92% of the 1736 of a power of ten or more had the right sign. The check of ωB97M-V, whose marks were 2 powers of ten, 50% and 85%, was missed. For the 172 with a ligand that we class, like this one, as binding by two donors, the mean error was +2.3, with a standard deviation of 1.8. For the 22 with this case's charges, the mean error was +1.6, with a standard deviation of 1.7. For the 19 with this ion, the mean error was +2.4, with a standard deviation of 4.2. For the 2 with this ligand, the mean error was +4.5.", "scatter": "Independent searches of one solute's outer waters scatter by about 6 kJ/mol, which here is a standard deviation of about 1.3 in the value.", "log₁₀ K of binding": {"ωB97M-V": 6.3, "PBE0-D3(BJ)": 7.8, "r²SCAN-D4": 6.7}, "agreement": "The 3 methods agree in sign, and span 1.5, or 24% of ωB97M-V's value. They share the structures and the model of the water, whose errors aren't in that spread."}, {"model": "with no outer waters", "equation": "[Fe(H₂O)₆]³⁺ + H₂P₂O₇²⁻ ⇌ [Fe(H₂P₂O₇)(H₂O)₄]⁺ + 2 H₂O", "known_error": "Against 553 binding constants that were measured, or follow from measured constants, ωB97M-V's values with no outer waters were 9.3 powers of ten off on average (185% of their mean size), with a mean error of +9.3. The other methods' average misses were: PBE0-D3(BJ) 10.0, r²SCAN-D4 10.1, LC-ωPBE-D3(BJ) 10.4, CCSD(T) 9.1 (on 188). Between like-charged cases that differ only in the ion or the ligand, the 2741 changes were off by 121% of their measured mean size, and 93% of the 1754 of a power of ten or more had the right sign. Within one oxidation state, the 2708 changes were off by 120% of their measured mean size, and 93% of the 1736 of a power of ten or more had the right sign. The check of ωB97M-V, whose marks were 2 powers of ten, 50% and 85%, was missed. For the 172 with a ligand that we class, like this one, as binding by two donors, the mean error was +9.8, with a standard deviation of 4.6. For the 22 with this case's charges, the mean error was +14.4, with a standard deviation of 6.3. For the 19 with this ion, the mean error was +18.2, with a standard deviation of 9.7. For the 2 with this ligand, the mean error was +19.2.", "log₁₀ K of binding": {"ωB97M-V": 23.6, "PBE0-D3(BJ)": 24.7, "r²SCAN-D4": 25.2, "LC-ωPBE-D3(BJ)": 24.4}, "agreement": "The 4 methods agree in sign, and span 1.6, or 7% of ωB97M-V's value. They share the structures and the model of the water, whose errors aren't in that spread.", "in_another_continuum": {"ωB97M-V in C-PCM": 37.3}}], "free_energy's_parts_kJ_per_mol": {"ωB97M-V energy in a vacuum": -2496.1, "ωB97M-V SMD solvation": 2364.1, "B3LYP-D4 nuclear motion, with spin and symmetry": -2.5, "total with no outer waters": -134.6, "ωB97M-V change to the model with outer waters": 98.5, "total with 12 outer waters": -36.1}, "species": [{"species": "[Fe(H₂O)₆]³⁺", "spin": "sextet", "spins_tried": ["sextet"], "ωB97M-V_⟨S²⟩": 8.754, "coordination_number": 6, "shape": "octahedral", "bonds_to_the_centre": [{"donor": "H₂O", "B3LYP-D4_lengths_Å": [2.031, 2.032, 2.033, 2.034, 2.035, 2.036], "ωB97M-V_bond_orders": [0.27, 0.26, 0.27, 0.27, 0.27, 0.27]}], "ωB97M-V_charges_e": {"Fe": 2.03, "H₂O, on average": 0.16}, "ωB97M-V_spin_on_the_centre": 4.42, "most_positive_proton": {"on": "O", "ωB97M-V_charge_e": 0.46, "B3LYP-D4_bond_length_Å": 0.974}, "ωB97M-V_levels_eV": {"highest filled": -12.939, "lowest empty": -2.692}, "ωB97M-V_dipole_D": 3.85, "ωB97M-V_SMD_solvation_energy_kJ_per_mol": -1959.8, "B3LYP-D4_zero_point_energy_kJ_per_mol": 389.2, "symmetry_number": 24, "searched": {"relaxations by the learned potential": 264, "constitutions ranked by DFT": 7, "forms that DFT began to relax": 4}, "its_clusters_with_outer_waters": [{"hydrogen_bonds_given_to_the_outer_waters": 12, "hydrogen_bonds_taken_from_them": 2, "ωB97M-V_charge_on_them_e": 1.03, "B3LYP-D4_bonds_to_the_centre_Å": {"H₂O": [2.023, 2.024, 2.038, 2.044, 2.055, 2.057]}, "ωB97M-V_chemical_potential_less_that_with_no_outer_waters_kJ_per_mol": -102.1}, {"hydrogen_bonds_given_to_the_outer_waters": 12, "hydrogen_bonds_taken_from_them": 1, "ωB97M-V_charge_on_them_e": 1.04, "B3LYP-D4_bonds_to_the_centre_Å": {"H₂O": [2.01, 2.022, 2.025, 2.03, 2.066, 2.083]}, "ωB97M-V_chemical_potential_less_that_with_no_outer_waters_kJ_per_mol": -101.3}, {"hydrogen_bonds_given_to_the_outer_waters": 12, "hydrogen_bonds_taken_from_them": 1, "ωB97M-V_charge_on_them_e": 1.06, "B3LYP-D4_bonds_to_the_centre_Å": {"H₂O": [2.021, 2.022, 2.025, 2.046, 2.066, 2.074]}, "ωB97M-V_chemical_potential_less_that_with_no_outer_waters_kJ_per_mol": -102.6}]}, {"species": "H₂P₂O₇²⁻", "spin": "singlet", "the_ligands'_movable_protons_are_on": {"phosphoryl O": 2}, "most_positive_proton": {"on": "O", "ωB97M-V_charge_e": 0.428, "B3LYP-D4_bond_length_Å": 0.972}, "ωB97M-V_most_negative_donor's_charge_e": -1.14, "ωB97M-V_levels_eV": {"highest filled": -9.952, "lowest empty": 0.912}, "ωB97M-V_dipole_D": 10.64, "ωB97M-V_SMD_solvation_energy_kJ_per_mol": -898.4, "B3LYP-D4_zero_point_energy_kJ_per_mol": 131.8, "symmetry_number": 2, "searched": {"relaxations by the learned potential": 440, "constitutions ranked by DFT": 2, "forms that DFT began to relax": 4}, "other_forms": [{"form": "H₂P₂O₇²⁻", "spin": "singlet", "the_ligands'_movable_protons_are_on": {"phosphoryl O": 2}, "conformation": "closed by a hydrogen bond from an acidic OH to another of its oxygens", "free_energy_above_it_with_no_outer_waters_kJ_per_mol": {"ωB97M-V": -12.5, "PBE0-D3(BJ)": -14.8, "r²SCAN-D4": -15.2, "LC-ωPBE-D3(BJ)": -12.5}}], "forms_compared_with_outer_waters": {"about": "Each is from its own search, and as DFT left it. Their free energies are by ωB97M-V and the learned potential's vibrations, and are unsure by about 10 kJ/mol. ", "forms": [{"form": "H₂P₂O₇²⁻", "spin": "singlet", "the_ligands'_movable_protons_are_on": {"phosphoryl O": 2}, "free_energy_kJ_per_mol": 0}, {"form": "H₂P₂O₇²⁻", "spin": "singlet", "the_ligands'_movable_protons_are_on": {"phosphoryl O": 2}, "conformation": "closed by a hydrogen bond from an acidic OH to another of its oxygens", "free_energy_kJ_per_mol": 14}]}, "its_clusters_with_outer_waters": [{"hydrogen_bonds_given_to_the_outer_waters": 2, "hydrogen_bonds_taken_from_them": 11, "ωB97M-V_charge_on_them_e": -0.43, "ωB97M-V_chemical_potential_less_that_with_no_outer_waters_kJ_per_mol": -61.5}, {"hydrogen_bonds_given_to_the_outer_waters": 2, "hydrogen_bonds_taken_from_them": 11, "ωB97M-V_charge_on_them_e": -0.42, "ωB97M-V_chemical_potential_less_that_with_no_outer_waters_kJ_per_mol": -47.9}, {"hydrogen_bonds_given_to_the_outer_waters": 2, "hydrogen_bonds_taken_from_them": 12, "ωB97M-V_charge_on_them_e": -0.45, "ωB97M-V_chemical_potential_less_that_with_no_outer_waters_kJ_per_mol": -57.3}]}, {"species": "[Fe(H₂P₂O₇)(H₂O)₄]⁺", "spin": "sextet", "spins_tried": ["sextet"], "ωB97M-V_⟨S²⟩": 8.755, "coordination_number": 6, "shape": "octahedral", "opposite_each_other": ["H₂O and H₂O", "H₂O and phosphoryl O of H₂P₂O₇", "H₂O and phosphoryl O of H₂P₂O₇"], "bonds_to_the_centre": [{"donor": "phosphoryl O of H₂P₂O₇", "B3LYP-D4_lengths_Å": [1.956, 1.962], "ωB97M-V_bond_orders": [0.37, 0.37]}, {"donor": "H₂O", "B3LYP-D4_lengths_Å": [2.071, 2.076, 2.082, 2.092], "ωB97M-V_bond_orders": [0.22, 0.22, 0.23, 0.23]}], "ωB97M-V_charges_e": {"Fe": 1.96, "H₂P₂O₇": -1.41, "H₂O, on average": 0.11}, "ωB97M-V_spin_on_the_centre": 4.37, "the_ligands'_movable_protons_are_on": {"phosphoryl O": 2}, "most_positive_proton": {"on": "O", "ωB97M-V_charge_e": 0.452, "B3LYP-D4_bond_length_Å": 0.973}, "ωB97M-V_levels_eV": {"highest filled": -11.146, "lowest empty": -1.941}, "ωB97M-V_dipole_D": 22.57, "ωB97M-V_SMD_solvation_energy_kJ_per_mol": -432.6, "B3LYP-D4_zero_point_energy_kJ_per_mol": 401.5, "symmetry_number": 2, "searched": {"relaxations by the learned potential": 792, "constitutions ranked by DFT": 96, "forms that DFT began to relax": 20}, "other_forms": [{"form": "[Fe(H₂P₂O₇)(H₂O)₅]⁺", "spin": "sextet", "shape": "octahedral", "donors": {"phosphoryl O of H₂P₂O₇": 1, "H₂O": 5}, "the_ligands'_movable_protons_are_on": {"phosphoryl O": 2}, "free_energy_above_it_with_no_outer_waters_kJ_per_mol": {"ωB97M-V": 13.0, "PBE0-D3(BJ)": 6.8, "r²SCAN-D4": 8.1, "LC-ωPBE-D3(BJ)": 11.7}}], "B3LYP-D4_harmonic_wavenumbers_cm⁻¹": "59 65 80 98 109 131 135 140 149 152 159 171 190 203 207 221 228 288 291 302 313 323 326 340 348 365 384 393 406 418 445 445 483 513 539 578 588 611 628 656 714 817 851 868 914 934 967 988 1013 1037 1193 1221 1566 1573 1584 1592 3359 3415 3720 3721 3725 3734 3766 3767 3799 3804", "B3LYP-D4_atoms_Å": "Fe 0.000 0.000 0.000; O 0.668 1.343 -1.256; P 0.108 1.553 -2.671; O 0.192 0.374 -3.561; O 0.777 2.806 -3.340; O -1.427 2.021 -2.443; P -2.330 1.648 -1.159; O -1.817 0.278 -0.686; O -2.281 2.702 -0.116; O -3.722 1.479 -1.874; O 0.490 -1.434 -1.428; O -0.764 -1.515 1.196; O -0.317 1.494 1.430; O 1.840 -0.299 0.903; H 0.757 3.634 -2.825; H -4.500 1.557 -1.293; H -0.049 -2.244 -1.422; H 0.428 -1.050 -2.337; H -1.712 -1.473 1.410; H -0.296 -1.734 2.021; H -0.589 1.180 2.310; H -1.038 2.094 1.107; H 2.240 -1.184 0.859; H 1.972 0.025 1.811", "forms_compared_with_outer_waters": {"about": "Each is from its own search, and as DFT left it. Their free energies are by ωB97M-V and the learned potential's vibrations, and are unsure by about 10 kJ/mol. ", "forms": [{"form": "[Fe(H₂P₂O₇)(H₂O)₄]⁺", "spin": "sextet", "shape": "octahedral", "donors": {"phosphoryl O of H₂P₂O₇": 2, "H₂O": 4}, "the_ligands'_movable_protons_are_on": {"phosphoryl O": 2}, "free_energy_kJ_per_mol": 0}, {"form": "[Fe(H₂P₂O₇)(H₂O)₅]⁺", "spin": "sextet", "shape": "octahedral", "donors": {"phosphoryl O of H₂P₂O₇": 1, "H₂O": 5}, "the_ligands'_movable_protons_are_on": {"phosphoryl O": 2}, "free_energy_kJ_per_mol": 1}]}, "its_clusters_with_outer_waters": [{"hydrogen_bonds_given_to_the_outer_waters": 8, "hydrogen_bonds_taken_from_them": 3, "ωB97M-V_charge_on_them_e": 0.67, "B3LYP-D4_bonds_to_the_centre_Å": {"phosphoryl O of H₂P₂O₇": [2.014, 2.028], "H₂O": [2.017, 2.04, 2.046, 2.061]}, "ωB97M-V_chemical_potential_less_that_with_no_outer_waters_kJ_per_mol": -77.1}], "the_first_cluster's_B3LYP-D4_atoms_Å": "Fe 0.000 0.000 0.000; O 0.773 1.418 -1.228; P 0.103 1.943 -2.504; O -0.261 0.899 -3.495; O 0.945 3.087 -3.133; O -1.238 2.706 -1.974; P -2.070 2.300 -0.657; O -1.797 0.806 -0.424; O -1.681 3.159 0.501; O -3.528 2.506 -1.161; O -0.255 -1.205 -1.652; O -0.667 -1.532 1.130; O 0.023 1.284 1.585; O 1.903 -0.597 0.456; H 1.293 3.820 -2.496; H -4.266 2.475 -0.451; H 0.413 -1.940 -1.832; H -0.298 -0.651 -2.468; H -1.633 -1.815 1.112; H -0.340 -1.531 2.079; H 0.595 1.276 2.404; H -0.476 2.124 1.476; H 2.485 -0.870 -0.312; H 2.468 0.022 0.993; O 3.512 -1.249 -1.558; H 4.375 -1.584 -1.271; H 3.696 -0.402 -2.051; O 3.975 1.138 -2.724; H 3.309 1.347 -3.397; H 3.755 1.730 -1.966; O -3.166 -2.346 0.976; H -3.478 -1.901 0.146; H -3.729 -1.993 1.682; O 3.127 2.573 -0.498; H 2.257 2.142 -0.670; H 2.952 3.510 -0.721; O -5.433 2.402 0.555; H -5.472 3.197 1.112; H -5.302 1.668 1.178; O 1.639 0.984 3.628; H 1.677 1.609 4.369; H 2.470 1.104 3.105; O 0.292 -1.458 3.602; H 0.906 -2.190 3.768; H 0.835 -0.641 3.682; O 1.544 -3.019 -2.223; H 1.585 -3.754 -1.592; H 2.346 -2.472 -2.042; O 3.552 1.129 1.740; H 4.471 0.825 1.792; H 3.520 1.804 1.015; O 1.846 4.856 -1.518; H 2.104 5.693 -1.934; H 1.141 5.079 -0.843; O -0.062 5.339 0.278; H 0.295 5.485 1.167; H -0.651 4.549 0.362; O -3.661 -1.030 -1.354; H -4.506 -0.563 -1.438; H -3.006 -0.333 -1.130"}], "run_times": ["a search by a learned potential (OrbMol-v2, with a cheap continuum), with single points by B3LYP-D4 in C-PCM water in PySCF, 2 runs (3 to 22 atoms): 18 to 140 s each on 8 vCPUs (AMD EPYC, Intel Xeon).", "relaxation of the likeliest forms by B3LYP-D4 in C-PCM water, in PySCF, 3 runs (11 to 22 atoms): 53 to 554 s each on 8 vCPUs (AMD EPYC).", "a search by a learned potential (OrbMol-v2, with a cheap continuum), with single points and forces by B3LYP-D4 in C-PCM water in PySCF (22 atoms): 166 s on 8 vCPUs (AMD EPYC).", "relaxation of the likeliest forms by B3LYP-D4 in C-PCM water, in PySCF (3 atoms): 17 s on 4 vCPUs (AMD EPYC).", "vibrations by B3LYP-D4 in C-PCM water, in PySCF (3 atoms): 5 s on 4 vCPUs (AMD EPYC).", "def2-TZVPD single points in PySCF, in four functionals in SMD water, and in ωB97M-V also in C-PCM and a vacuum, 7 runs (3 to 22 atoms): 11 to 854 s each on 4 vCPUs (AMD EPYC).", "vibrations by B3LYP-D4 in C-PCM water, in PySCF, 3 runs (11 to 19 atoms): 110 to 302 s each on 16 vCPUs (AMD EPYC).", "a search of outer waters by a learned potential (OrbMol-v2, with a cheap continuum), 11 runs (47 to 63 atoms): 605 to 1,364 s each on 32 vCPUs (AMD EPYC, Intel Xeon).", "relaxation with outer waters by B3LYP-D4 in C-PCM water, in PySCF, 9 runs (47 to 55 atoms): 502 to 1,444 s each on 16 vCPUs (AMD EPYC, Intel Xeon).", "vibrations with outer waters by B3LYP-D4 in C-PCM water, in PySCF, 21 runs (47 to 60 atoms): 1,202 to 4,526 s each on 32 vCPUs (AMD EPYC, Intel Xeon).", "def2-TZVPD single points in PySCF, in three functionals in SMD water, 9 runs (47 to 55 atoms): 880 to 1,897 s each on 16 vCPUs (AMD EPYC, Intel Xeon).", "a search by a learned potential (OrbMol-v2, with a cheap continuum), with single points by B3LYP-D4 in C-PCM water in PySCF (11 atoms): 107 s on 16 vCPUs (AMD EPYC).", "a search by a learned potential (OrbMol-v2, with a cheap continuum), with single points and forces by B3LYP-D4 in C-PCM water in PySCF, 3 runs (11 to 30 atoms): 88 to 2,705 s each on 16 vCPUs (AMD EPYC, Intel Xeon).", "relaxation of the likeliest forms by B3LYP-D4 in C-PCM water, in PySCF, 3 runs (27 atoms): 1,589 to 3,602 s each on 16 vCPUs (AMD EPYC).", "a search by a learned potential (OrbMol-v2, with a cheap continuum and a closed-shell stand-in for the centre), with single points and forces by B3LYP-D4 in C-PCM water in PySCF (27 atoms): 1,365 s on 16 vCPUs (AMD EPYC).", "def2-TZVPD single points in PySCF, in four functionals in SMD water, and in ωB97M-V also in C-PCM and a vacuum, 7 runs (24 to 27 atoms): 1,171 to 3,870 s each on 8 vCPUs (AMD EPYC, Intel Xeon).", "vibrations by B3LYP-D4 in C-PCM water, in PySCF, 2 runs (24 to 27 atoms): 1,379 to 1,423 s each on 32 vCPUs (AMD EPYC).", "relaxation with outer waters by B3LYP-D4 in C-PCM water, in PySCF, 2 runs (60 to 63 atoms): 1,602 to 3,525 s each on 32 vCPUs (AMD EPYC).", "def2-TZVPD single points in PySCF, in three functionals in SMD water, 2 runs (60 to 63 atoms): 1,680 to 1,933 s each on 32 vCPUs (AMD EPYC)."]}